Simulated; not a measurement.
{"formula": "Ba6Y2Al4O15", "space_group": "P2/c", "property": "orbital make-up of the electronic states", "method": {"name": "r²SCAN, with Löwdin's projections of the states", "program": "our DFT code", "known_error": "In our tests on 61 crystals, our DFT code and VASP agreed within 0.05 eV on a centre and 1 point on a share nine times in ten, but another choice of orbitals often changes a share by 10 to 60% of itself, and typically moves a centre by 0.1 eV, or by 0.3 for an early metal's d and 0.7 for a metal's p."}, "notes": ["Our DFT code projects the states on free atoms' orbitals, made orthogonal by Löwdin's method, and our own script averages over energy, so counts and shares are approximate.", "A shell's centre is the mean energy of the middle 80% of its filled states, over all its element's atoms, and its marks are the means around their 10% and 90% points. Its count includes its share of the bonds, so a formally empty shell has one too.", "What a shell has below the lowest energy that is counted, as in the 2s bands of N, O and F, is left out, so its count can be short.", "Energies are from the valence-band top, and states are counted down to −12 eV, or −17 for Ba 5p. A shell may have gaps between its marks, so its centre is a mean and needn't be a level. Weight in a distant band can pull a mark far out, and the centre too.", "The shares of the highest filled and the lowest empty state are means over any states that are degenerate with them. Those within 0.3 eV can differ, since a flatter band nearby can outweigh that state.", "The rest of the states lies in shells that aren't named, such as most elements' outer s, or in no orbital, as between the atoms. At the lowest empty state it is so large that the named shells are a poor description. Most metals' empty p shells aren't projected on, so their neighbours' counts and shares take in part of that weight.", "The empty d shell of Ba is projected on for the shares, and not for the counts.", "The d shells of Ba and Y are wide enough to take in part of the neighbours' states, so their weight in the filled states can be too high.", "These states are calculated without spin–orbit coupling, which would split Ba 5p.", "The remaining notes are on the crystal's structure and ground state.", "The gap in r²SCAN is typically 20 to 30% too narrow, by our tests."], "values": {"filled_shells": {"Ba 5p": {"electrons_per_atom": 5.9, "centre_eV": -10.5, "lower_mark_eV": -10.9, "upper_mark_eV": -9.6}, "Y 4d": {"electrons_per_atom": 1.3, "centre_eV": -2.24, "lower_mark_eV": -5.8, "upper_mark_eV": -1.0}, "Al 3p": {"electrons_per_atom": 0.8, "centre_eV": -2.49, "lower_mark_eV": -6.4, "upper_mark_eV": -1.1}, "O 2p": {"electrons_per_atom": 5.3, "centre_eV": -1.47, "lower_mark_eV": -3.3, "upper_mark_eV": -0.3}}, "shares_within_0.3_eV_of_the_valence_band_top_percent": {"O 2p": 93, "Ba 5d": 3, "the rest": 3}, "shares_within_0.3_eV_of_the_conduction_band_bottom_percent": {"Ba 5d": 54, "O 2p": 7, "Y 4d": 5, "Al 3p": 3, "the rest": 31}, "shares_of_the_highest_filled_state_percent": {"O 2p": 96, "Ba 5d": 1, "the rest": 3}, "shares_of_the_lowest_empty_state_percent": {"Ba 5d": 44, "O 2p": 5, "Y 4d": 4, "Al 3p": 3, "the rest": 43}}, "structure": {"cell": {"a": 7.841, "b": 5.906, "c": 18.361, "beta": 91.6}, "sites": [["Ba", "2e", 0, 0.2281, 0.25], ["Ba", "2f", 0.5, 0.1796, 0.25], ["Ba", "4g", 0.0295, 0.2482, 0.5902], ["Ba", "4g", 0.4983, 0.2551, 0.5822], ["Y", "4g", 0.2469, 0.2491, 0.4107], ["Al", "4g", 0.2215, 0.2668, 0.7679], ["Al", "4g", 0.2471, 0.2475, 0.0562], ["O", "2e", 0, 0.7107, 0.25], ["O", "4g", 0.0567, 0.262, 0.1068], ["O", "4g", 0.2344, -0.0014, 0.0019], ["O", "4g", 0.2356, 0.4832, 0.9953], ["O", "4g", 0.2452, 0.0454, 0.833], ["O", "4g", 0.2711, 0.4764, 0.312], ["O", "4g", 0.3098, 0.1811, 0.6872], ["O", "4g", 0.4602, 0.2531, 0.092]], "relaxed_in": "r²SCAN", "starting_structure": "a calculated one from the Materials Project"}, "ground_state": {"method": "r²SCAN", "program": "our DFT code", "energy_above_hull_meV_per_atom": 0, "magnetic_order": "none"}, "notes_on_the_results": {"notes": ["The highest energy at which Ba 5p holds most of the states is −10.13 eV, and the next band begins 5.20 eV above that."]}, "run_times": {"this_property": ["Our DFT code, r²SCAN single point with density of states, 2 runs (54 atoms, 60 k-points, 210-point k-mesh for the density of states): 2.9 to 3.4 min each on 16 vCPUs (AMD EPYC).", "Of these, the runs added for the analysis of the shells (methods run: r²SCAN) used 47 vCPU-minutes.", "Of these, the runs added for the analysis of the band edges (methods run: r²SCAN) used 54 vCPU-minutes.", "A calculation may also rest on runs that weren't added for it."]}}